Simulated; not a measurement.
{"formula": "Cu2SiS3", "space_group": "Cc", "property": "Raman spectrum", "method": {"name": "harmonic modes at Γ, from force constants, Born charges and Raman tensors by perturbation theory in r²SCAN, with Placzek's formula for a powder's areas at 532 nm and 300 K, off resonance", "program": "The DFT code, with our own scripts for the modes, their symmetries and their areas", "known_error": "In our tests on 40 insulators, half of 110 measured Raman lines were met within 1.4%, and nine in ten within 7%; the line of largest area was the one that is measured strongest in 8 of 10 crystals (whose spectra we took from memory), and no efficiency was set against a measured one."}, "notes": ["Strongest means of largest area. Widths aren't calculated, and a narrow line may stand taller.", "Only a few kinds of bond are examined in naming a mode's motion, so it may also stretch others.", "Copper's filled 3d levels lie too high in r²SCAN, which often makes the gap far too narrow, so the electrons' response may be several times too large.", "Stability away from Γ wasn't calculated.", "The remaining notes are on the crystal's structure and ground state.", "A crystal with this formula and space group has been made, but this one began from another, predicted structure, and needn't have the same arrangement of atoms.", "r²SCAN puts Cu's and Ag's filled d levels too high, so such a compound's gap is typically 0.6 to 1.1 eV too narrow, and can close."], "caution": "Some of these results are doubtful; see the notes after them.", "values": {"lines_allowed_by_symmetry": 33, "strongest_line_cm-1": 500, "strongest_line_percent_of_area": 34, "strongest_line_efficiency_1e-9_per_cm_per_sr": 5000, "total_efficiency_1e-9_per_cm_per_sr": 15000, "lines": [{"frequency_cm-1": 67, "symmetry": "A″", "area_percent_of_strongest": 3, "kinetic_energy_and_motion": "Cu 76%, S 21%"}, {"frequency_cm-1": 68, "symmetry": "A′", "area_percent_of_strongest": 1, "kinetic_energy_and_motion": "Cu 80%, S 18%"}, {"frequency_cm-1": 74, "symmetry": "A″", "area_percent_of_strongest": 1, "kinetic_energy_and_motion": "Cu 84%, S 16%"}, {"frequency_cm-1": 82, "symmetry": "A′", "area_percent_of_strongest": 7, "kinetic_energy_and_motion": "Cu 80%, S 19%"}, {"frequency_cm-1": 90, "symmetry": "A″", "area_percent_of_strongest": 1, "kinetic_energy_and_motion": "Cu 90%"}, {"frequency_cm-1": 96, "symmetry": "A′", "area_percent_of_strongest": 1, "kinetic_energy_and_motion": "Cu 88%"}, {"frequency_cm-1": 113, "symmetry": "A′", "area_percent_of_strongest": 3, "kinetic_energy_and_motion": "Cu 73%, S 17%"}, {"frequency_cm-1": 115, "symmetry": "A″", "area_percent_of_strongest": 1, "kinetic_energy_and_motion": "Cu 78%, S 15%"}, {"frequency_cm-1": 131, "symmetry": "A″", "area_percent_of_strongest": 2, "kinetic_energy_and_motion": "Cu 73%, S 15%"}, {"frequency_cm-1": 140, "symmetry": "A′", "area_percent_of_strongest": 3, "kinetic_energy_and_motion": "Cu 34%, S 33%, Si 33%"}, {"frequency_cm-1": 166, "symmetry": "A′", "area_percent_of_strongest": 13, "kinetic_energy_and_motion": "Cu 53%, S 34%"}, {"frequency_cm-1": 169, "symmetry": "A″", "area_percent_of_strongest": 3, "kinetic_energy_and_motion": "Cu 57%, S 30%"}, {"frequency_cm-1": 198, "symmetry": "A″", "area_percent_of_strongest": "<1", "kinetic_energy_and_motion": "Cu 37%, S 37%, Si 26%"}, {"frequency_cm-1": 201, "symmetry": "A′", "area_percent_of_strongest": 4, "kinetic_energy_and_motion": "S 47%, Cu 27%, Si 26%"}, {"frequency_cm-1": 239, "symmetry": "A″", "area_percent_of_strongest": 3, "kinetic_energy_and_motion": "S 74%, Si 15%"}, {"frequency_cm-1": 249, "symmetry": "A′", "area_percent_of_strongest": 17, "kinetic_energy_and_motion": "S 86%"}, {"frequency_cm-1": 266, "symmetry": "A″", "area_percent_of_strongest": 4, "kinetic_energy_and_motion": "S 89%"}, {"frequency_cm-1": 280, "symmetry": "A″", "area_percent_of_strongest": 11, "kinetic_energy_and_motion": "S 80%"}, {"frequency_cm-1": 282, "symmetry": "A′", "area_percent_of_strongest": 26, "kinetic_energy_and_motion": "S 75%, Cu 20%"}, {"frequency_cm-1": 285, "symmetry": "A′", "area_percent_of_strongest": 12, "kinetic_energy_and_motion": "S 91%"}, {"frequency_cm-1": 297, "symmetry": "A′", "area_percent_of_strongest": 12, "kinetic_energy_and_motion": "S 81%, Cu 16%"}, {"frequency_cm-1": 307, "symmetry": "A″", "area_percent_of_strongest": 18, "kinetic_energy_and_motion": "S 84%"}, {"frequency_cm-1": 308, "symmetry": "A′", "area_percent_of_strongest": 6, "kinetic_energy_and_motion": "S 85%"}, {"frequency_cm-1": 312, "symmetry": "A″", "area_percent_of_strongest": "<1", "kinetic_energy_and_motion": "S 88%"}, {"frequency_cm-1": 339, "symmetry": "A″", "area_percent_of_strongest": 3, "kinetic_energy_and_motion": "S 84%, Si 15%; stretches Si–S"}, {"frequency_cm-1": 339, "symmetry": "A′", "area_percent_of_strongest": 10, "kinetic_energy_and_motion": "S 61%, Si 39%; stretches Si–S"}, {"frequency_cm-1": 349, "symmetry": "A″", "area_percent_of_strongest": 1, "kinetic_energy_and_motion": "S 95%"}, {"frequency_cm-1": 365, "symmetry": "A′", "area_percent_of_strongest": 16, "kinetic_energy_and_motion": "S 86%; stretches Si–S"}, {"frequency_cm-1": 404, "symmetry": "A″", "area_percent_of_strongest": "<1", "kinetic_energy_and_motion": "Si 69%, S 31%; stretches Si–S"}, {"frequency_cm-1": 464, "symmetry": "A″", "area_percent_of_strongest": 1, "kinetic_energy_and_motion": "S 56%, Si 44%; stretches Si–S"}, {"frequency_cm-1": 500, "symmetry": "A′", "area_percent_of_strongest": 100, "kinetic_energy_and_motion": "Si 56%, S 44%; stretches Si–S"}, {"frequency_cm-1": 554, "symmetry": "A″", "area_percent_of_strongest": 2, "kinetic_energy_and_motion": "Si 62%, S 38%; stretches Si–S"}, {"frequency_cm-1": 555, "symmetry": "A′", "area_percent_of_strongest": 9, "kinetic_energy_and_motion": "Si 63%, S 37%; stretches Si–S"}], "optical_modes_by_where_symmetry_allows_them": {"Raman and infrared": "16A′ + 17A″"}, "mean_electronic_permittivity": 8.04}, "structure": {"cell": {"a": 10.975, "b": 6.319, "c": 7.01, "beta": 120.54}, "sites": [["Cu", "4a", 0, 0.0807, 0], ["Cu", "4a", 0.1671, 0.4139, 0.5263], ["Si", "4a", 0.3163, 0.0831, 0.9914], ["S", "4a", 0.1274, 0.0865, 0.3744], ["S", "4a", 0.2924, 0.4044, 0.9005], ["S", "4a", 0.4456, 0.0746, 0.3682]], "relaxed_in": "r²SCAN", "starting_structure": "a calculated one from the Alexandria database"}, "ground_state": {"method": "r²SCAN", "program": "dft", "energy_above_hull_meV_per_atom": 22, "magnetic_order": "none"}, "notes_on_the_results": {"notes": ["In the vibration at 500 cm⁻¹, with the largest move of an atom taken as 0.1 Å, the first-order changes of length include −0.09 to +0.13 Å for Si–S (2.10 to 2.28 Å long, and changing most at 2.10) and −0.03 to +0.02 Å for Cu–S (2.26 to 2.33 Å long, and changing most at 2.30).", "For the three strongest lines, the sites with at least 15% of the kinetic energy are: Si (56%) and S2 (26%) in the A′ line at 500 cm⁻¹; S2 (43%) and S1 (28%) in the A′ line at 282 cm⁻¹; S2 (61%) and S1 (17%) in the A″ line at 307 cm⁻¹. An element's sites are numbered in the structure's order.", "With a least direct gap of only 1.07 eV in r²SCAN, the Raman strengths are rough, and in our test a gap of 1.2 eV gave ZnO the wrong strongest line. They grow fast as a gap narrows, so any error in the gap shows in them, and a laser of 2.33 eV that is near the real gap, or above it, gives other strengths, by resonance.", "Polar modes are given at their transverse frequencies, with only the Raman area that is scattered within about 15 cm⁻¹ of those. Their longitudinal and oblique waves scatter at other frequencies, up to 578 cm⁻¹, and are left out of the lines, the total and the shares.", "The remaining notes are on the crystal's structure and ground state.", "Another structure of this formula, one from the Materials Project in space group Cc too but with its atoms arranged differently, lies 16 meV per atom below the crystal."]}, "run_times": {"this_property": ["r²SCAN DFPT Γ-point phonons, permittivity and Born charges with their ground state (12 atoms, 120 k-points, further k-points of its own for the field's response): 1.7 min on 16 vCPUs (AMD EPYC).", "r²SCAN DFPT Raman tensors and χ⁽²⁾ with their ground state (12 atoms, 4×4×4 k-mesh, 294-point k-mesh for the density and further k-points of its own for the field's response): 16 min on 16 vCPUs (AMD EPYC).", "Together these used 4.7 vCPU-hours."]}}